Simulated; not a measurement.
{"formula": "CdGaAlTeS3", "space_group": "P1", "property": "spin–orbit splittings at the band edges", "method": {"name": "r²SCAN with spin–orbit coupling", "program": "dft", "known_error": "In our tests on 11 semiconductors with no atom heavier than tellurium, r²SCAN's split-off energies were typically 5% under the measured ones (in Carrier and Wei, arXiv:cond-mat/0403409), while its gaps are usually too narrow, and its spin splittings have had only one test against measurement (Sakano et al., arXiv:1205.3005)."}, "notes": ["The bands, and so the gap, were made self-consistent with spin–orbit coupling, with no atom moved.", "Coordinates of k are in the reciprocal axes of the conventional cell.", "The remaining notes are on the crystal's structure and ground state.", "The gap in r²SCAN+rVV10 is typically 20 to 30% too narrow, by our tests."], "values": {"r²SCAN_gap_without_the_coupling_eV": 2.58, "r²SCAN_gap_with_the_coupling_eV": 2.54, "valence_top_at": "near k = (−0.34, 0.32, 0.17)", "conduction_bottom_at": "Γ", "valence_spin_splitting_meV": 33, "conduction_spin_splitting_meV": 0, "conduction_spin_splitting_coefficient_α_eV_Å": 0.18}, "structure": {"cell": {"a": 5.653, "b": 5.834, "c": 6.497, "alpha": 113.59, "beta": 114.11, "gamma": 92.06}, "sites": [["Cd", "1a", 0, 0, 0], ["Ga", "1a", 0.2191, 0.7343, 0.4798], ["Al", "1a", 0.4758, 0.5206, -0.0008], ["Te", "1a", 0.5917, 0.1455, 0.695], ["S", "1a", 0.1258, 0.6125, 0.7376], ["S", "1a", 0.3705, 0.4158, 0.2554], ["S", "1a", 0.8503, 0.8448, 0.2524]], "relaxed_in": "r²SCAN+rVV10", "starting_structure": "a calculated one from the Open Quantum Materials Database"}, "ground_state": {"method": "r²SCAN+rVV10", "program": "dft", "energy_above_hull_meV_per_atom": 51, "magnetic_order": "none"}, "notes_on_the_results": {"notes": ["Without the coupling, neither edge is a threefold level that lies clear of the other bands, so no split-off energy is given.", "Spins at the valence edge: the band's two branches lie 33 meV apart, with their spins roughly along [2 −3 −1]. The edge is a valley away from the k-points at which time reversal makes them meet, so it has no linear coefficient. Of such points the band comes nearest to the edge at Γ, 3.0 meV lower, near which its branches part by 2αk, with α of 0.10 eV Å roughly along [2 −3 −2], 0.06 roughly along [3 3 2], and next to nothing at right angles to both.", "Spins at the conduction edge: the band's two branches lie within 1 meV of each other. Near Γ they part by 2αk, with a linear coefficient α of 0.18 eV Å roughly across [1 3 −3] and next to nothing along it. The spins circle round the point at right angles to k, in Rashba's pattern. Their component along any one axis makes up at most 57% of their squared length, with each direction of k weighted by its splitting squared. Rashba's pattern makes up 99% of the spins' squared length, with the same weights."]}, "run_times": {"this_property": ["r²SCAN single point (7 atoms, 4×4×4 k-mesh): 11 s on 4 vCPUs (Intel Xeon).", "r²SCAN single point (7 atoms, 280 k-points): 12 s on 16 vCPUs (Intel Xeon).", "r²SCAN single point with band energies (7 atoms, 4×4×4 k-mesh, bands at 203 k-points): 21 s on 16 vCPUs (Intel Xeon).", "r²SCAN single point with band energies (7 atoms, 4×4×4 k-mesh, bands at 45 k-points): 23 s on 4 vCPUs (Intel Xeon).", "r²SCAN+SOC single point with band energies (7 atoms, 4×4×4 k-mesh, with a search for the band edges over many further k-points): 43 s on 16 vCPUs (Intel Xeon).", "Together these used 23 vCPU-minutes."]}}